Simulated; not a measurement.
{"film": "amorphous In–Ga–Zn oxide (In:Ga:Zn = 2:1:1)", "defect": "one N in place of an O", "series": "N atoms in place of O in amorphous In–Ga–Zn oxide (In:Ga:Zn = 2:1:1), from site to site", "method": "Plane-wave PAW DFT in our DFT code, at the one k-point (¼, ¼, ¼) and at the film's own fixed lattice. r²SCAN found the structures, with the middle of a smooth cutoff at 330 eV in the searches and then at 540 eV. HSE06, DD-PBE0 and HISS are single points at those structures, at 510 eV. DD-PBE0 has 1/ε∞ = 0.267 of exact exchange, by the film's calculated ε∞, and HISS is a double range-separated hybrid. An even number of electrons was relaxed without spin, and then tested for a lower magnetic state in r²SCAN, but not in the hybrids. \"HSE06, relaxed\" is no single point, but has each structure converged again in HSE06. At each charge DFT relaxed starting structures about the site. Where a first round of those gave a form of the wanted sort, with an even number of electrons, a learned potential proposed more. The lowest form of that sort was taken, which needn't be the lowest in the cell. Where hops were searched, it then settled, step by step, into any lower minimum that it reaches with its charge kept, either over less than 0.2 eV or, if that minimum is no hop away, by a way no higher than its lowest hop. The film wasn't annealed about it. At −1 it's the ion N³⁻ at the chosen O's site, or within 2.5 Å of it. At 0 that N has one hole, and at +1 it's bonded to a neighbouring O, wherever the two then lie. A lone N with two holes, or one that is bonded to several O, wasn't searched. A single hole counts as trapped if two atoms have at least 0.45 of its spin in r²SCAN, by Hirshfeld's moments. r²SCAN tends to spread a hole, and to distort the film too little about it. It may find none where a hybrid would, and the hybrids' single points may bind one too weakly. That, or a missed form, would make the correlation energy U too low. A formation energy has the Fermi level at the same method's conduction edge, counts N from ½N₂ and O from ½O₂ at rest, and has Kumagai and Oba's correction for a charge's images. A level (q/q′) is the Fermi level at which those charges' lowest forms tie. Unless they say otherwise, levels are counted from the same method's conduction edge in the perfect cell, with its atoms at rest, so a positive one is in the band. The valence edge is that cell's highest filled level, and a level under it means that the holes would rather be in the band. Two charges' forms may lie at different places, and what is calculated from both then includes the energy of that move. The edges are from a 2×2×2 mesh through Γ. Electrons that spread over more than a quarter of the atoms are the band's, and give no value. Atoms' charges and spins, lengths and harmonic wavenumbers are r²SCAN's, the last with all but the defect's own atoms held. A free energy adds the ideal gases, those atoms' modes and an O₂'s spin states, less the chosen O's three modes for each O of the film that those atoms include or replace, and no other change in the film's vibrations or edges. To see whether the glass itself had relaxed, each of r²SCAN's forms was undone and relaxed, which can miss a gain. A form one hop away wasn't, and may include one. It's the end of a hop that was recorded, and others may end lower. In, Ga and Zn count as bonded to O, F or N within 2.65, 2.35 and 2.5 Å, and to Cl within 0.35 more. Two anions are bonded within 2.1 Å, or 2.3 with Cl. A metal's count of O leaves out an added O₂. Its bond to O is broken or made if it passes that length by 0.15 Å on both sides. Coordinates are in Å from the middle of the defect's anions, or from the O that has most of a lone hole, as are a form's distances to the chosen site and to other forms. The film's change leaves out any atom that is added or taken out, with its bonds.", "film's_making": "The film is modelled by 8 cubic, periodic and stoichiometric cells of 171 atoms, with no surface and no hydrogen of their own. A learned potential cooled each from a melt, at 10 K/ps from 1,900 to 700 K, at no pressure. r²SCAN relaxed the cells to zero pressure, though a cube keeps a shear stress of about 1 GPa, and aged them: it put a vacancy (neutral, and +2) or a proton at each O, or a hydride beside each metal atom, relaxed, undid that and relaxed again, and kept any form that was over 0.04 eV lower with no O–O or metal–metal bond. A wider search can still find lower ones. A sputtered or ALD film isn't made so, and its structure may differ.", "known_errors": "At 30 sites of ten such defects in three compositions, r²SCAN's search was repeated with up to twice the starts and other random shakes. Of their 55 forms, 51 kept their energy within 0.05 eV. The other four differed by 0.3 to 0.5 eV (20 to 35% of r²SCAN's mean gap), two each way, so a search can miss a lower form. In cells four times as large, relaxed again in r²SCAN at the lower cutoff and with no new search, 55 formation energies moved by 0.13 eV, and 39 levels by 0.12 (root mean squares; both about 9% of that gap). Those of charged added O, of two holes and of two trapped electrons moved by up to 0.5. At the same structures, 16 r²SCAN levels differed in VASP by 0.04 eV, and 47 formation energies by 0.08 (root mean squares; 3 and 6% of that gap). From each method's conduction edge, 27 two-electron levels of added O, and of N, F or Cl in an O's place, lay on average 0.60 eV higher in r²SCAN than in the RPA with G₀W₀'s edge, and 0.42 higher in HSE06 (20 and 14% of G₀W₀'s gap). DD-PBE0's and HISS's differed from the RPA's by 2 and 4% of it (root mean squares).", "lab_check": "No energy or level of this defect in an amorphous film was compared with a measurement, so those and their trends with composition are unchecked. In crystals, the enthalpies of making Zn₃N₂, GaN and InN from their metals' oxides and N₂, with O₂ given off, were compared with measured ones, at 298 K and with r²SCAN's harmonic modes. HSE06's were 8% too low (0.39 eV for each N; a root mean square), which misses our bar of 0.2 eV, DD-PBE0's 8%, r²SCAN's 6% and HISS's 3%. HSE06's changes between metals were off by 22% of the measured changes, within our bar of 50%. In crystalline ZnO, the (0/−1) level's depth under the conduction edge was compared with a measured optical threshold. HSE06's was 45% too shallow (0.95 eV), which misses our bar of 0.3 eV, r²SCAN's 72%, DD-PBE0's 30% and HISS's 27%, though a threshold can overstate a level's depth. There HSE06 puts most of the neutral form's hole on N, as is observed. The level's change between oxides is unchecked. HSE06's gap of amorphous InGaZnO₄ is 21% under measured ones, and DD-PBE0's and HISS's are 8 to 9% over.", "cell": {"atoms": "In36 Ga18 Zn18 O99", "side_Å": 13.01, "film's_density_g/cm³": 6.1}, "site": "cell 2, site 152 (InGa2), an O that was chosen at random, apart from its cell's others", "that_O_in_the_perfect_film": {"its_metals_(and_how_many_O_each_has)": "Ga at 1.83 Å (4 O), Ga at 1.88 Å (4 O), In at 2.12 Å (6 O)", "Bader_charge_e": -1.31, "electron's_potential_energy_over_the_mean_at_O_eV": -0.31, "atoms_within_3.5_Å_of_it_xyz": "O 0.00 0.00 0.00; Ga -0.92 -1.44 -0.65; Ga 0.63 1.33 -1.16; In -0.99 1.19 1.45; O 2.36 1.20 -0.54; O -2.69 0.52 0.44; O 0.56 -2.09 -1.78; O -0.33 2.76 -0.42; O -0.78 -2.60 0.85; O 0.14 0.96 -2.87; In 3.04 -0.44 0.63; Zn 0.01 -1.85 2.59; O -0.83 -0.16 3.12; O 0.54 2.33 2.33; O -2.19 -1.94 -1.82"}, "cell's_gap_eV": {"r²SCAN": 1.25, "HSE06": 2.3, "DD-PBE0": 3.16, "HISS": 3.23, "HSE06, relaxed": 2.42}, "calculated_static_permittivity_in_the_correction": 13.8, "charges": [{"charge": "+1", "starting_structures": "33", "it_is": "N bonded to an O", "bonds": ["O–N at 1.505 Å"], "its_anions": [{"atom": "O", "its_metals_(and_how_many_O_each_has)": "In at 2.11 Å (5 O), Zn at 2.15 Å (4 O)", "Bader_charge_e": -0.88}, {"atom": "N", "its_metals_(and_how_many_O_each_has)": "Ga at 1.90 Å (3 O), Ga at 2.02 Å (3 O), In at 2.13 Å (4 O)", "Bader_charge_e": -0.91}], "from_the_chosen_site_Å": 1.91, "film's_change": {"furthest_move": "O by 1.13 Å", "move_over_0.5_Å": "3 O", "bonds_broken": "1 In–O", "bonds_made": "1 In–O"}, "atoms_within_3.5_Å_xyz": "O -0.74 0.07 -0.09; N 0.74 -0.07 0.09; Ga 0.91 -1.89 -0.44; In 0.86 0.79 2.04; Ga 2.10 1.06 -0.90; Zn -2.07 -0.73 1.39; In -2.09 1.58 -0.68; O 1.43 2.66 -0.29; O -0.32 -2.63 -1.55; O -1.06 0.10 2.88; O 1.89 0.73 -2.67; O 1.21 -2.97 1.07", "its_own_atoms'_wavenumbers_cm⁻¹": [830, 694, 548, 399, 316, 204], "formation_energy_eV": {"r²SCAN": 5.13, "HSE06": 5.25, "DD-PBE0": 5.65, "HISS": 5.94, "HSE06, relaxed": 5.31}, "of_which_the_images'_correction_in_r²SCAN_eV": 0.08, "to_add_for_a_free_energy_eV": {"against": "1 bar of N₂ and 0.2 bar of O₂", "100 °C": -0.09}}, {"charge": "0", "starting_structures": "7, of which 1 shared their charge with a band, or had no bond to hold it", "its_anions": [{"atom": "N", "its_metals_(and_how_many_O_each_has)": "Ga at 1.85 Å (3 O), Ga at 1.90 Å (3 O), In at 2.12 Å (4 O)", "Bader_charge_e": -1.2, "spin": 0.72}], "atoms_with_at_least_0.1_of_the_hole's_spin": [{"atom": "N", "its_metals_(and_how_many_O_each_has)": "Ga at 1.85 Å (3 O), Ga at 1.90 Å (3 O), In at 2.12 Å (4 O)", "Bader_charge_e": -1.2, "spin": 0.72, "is_the_defect's_own_atom": true}], "from_the_chosen_site_Å": 0.22, "film's_change": {"furthest_move": "O by 0.15 Å"}, "atoms_within_3.5_Å_xyz": "N 0.00 0.00 0.00; Ga -0.74 -1.59 -0.60; Ga 0.80 1.32 -1.12; In -0.79 1.13 1.61; O -2.51 0.52 0.55; O 2.52 1.11 -0.44; O -0.11 2.78 -0.40; O 0.76 -2.17 -1.72; O -0.57 -2.72 0.92; O 0.39 0.98 -2.86; Zn 0.19 -1.92 2.65; O -0.62 -0.23 3.24; In 3.29 -0.51 0.72; O -2.01 -2.15 -1.75; O 0.75 2.30 2.42", "formation_energy_eV": {"r²SCAN": 4.67, "HSE06": 4.73, "DD-PBE0": 4.73, "HISS": 4.78, "HSE06, relaxed": 4.73}}, {"charge": "−1", "starting_structures": "25", "it_is": "a nitride ion", "its_anions": [{"atom": "N", "its_metals_(and_how_many_O_each_has)": "Ga at 1.87 Å (3 O), Ga at 1.92 Å (3 O), In at 2.14 Å (5 O), In at 2.31 Å (4 O)", "Bader_charge_e": -1.6}], "from_the_chosen_site_Å": 0.23, "film's_change": {"furthest_move": "In by 0.60 Å", "move_over_0.5_Å": "1 In"}, "atoms_within_3.5_Å_xyz": "N 0.00 0.00 0.00; Ga -1.08 -1.36 -0.68; Ga 0.36 1.41 -1.25; In -1.13 1.18 1.37; In 2.24 -0.37 0.41; O 2.15 1.43 -0.72; O 0.35 -2.08 -1.88; O -1.02 -2.61 0.79; O -0.58 2.87 -0.52; O -2.89 0.59 0.39; Zn -0.24 -1.82 2.52; O -0.08 1.06 -2.98; O -1.05 -0.12 3.09; O 2.18 0.13 2.49; O 0.35 2.39 2.28; O 2.22 -2.47 0.59", "its_own_atoms'_wavenumbers_cm⁻¹": [724, 571, 486], "highest_filled_Kohn–Sham_level,_where_it's_over_the_valence_edge_and_lies_at_the_defect,_from_the_conduction_edge_eV": {"HSE06": -2.02, "DD-PBE0": -2.86, "HISS": -2.84, "HSE06, relaxed": -2.1}, "formation_energy_eV": {"r²SCAN": 4.14, "HSE06": 3.94, "DD-PBE0": 3.6, "HISS": 3.8, "HSE06, relaxed": 3.89}, "of_which_the_images'_correction_in_r²SCAN_eV": 0.1, "to_add_for_a_free_energy_eV": {"against": "1 bar of N₂ and 0.2 bar of O₂", "100 °C": -0.05}}], "between_the_charges'_forms_in_r²SCAN_Å": {"+1 and 0": 1.7, "+1 and −1": 2.1, "0 and −1": 0.5}, "levels_from_the_conduction_edge_eV": {"(+1/−1)": {"r²SCAN": -0.5, "HSE06": -0.65, "DD-PBE0": -1.03, "HISS": -1.07, "HSE06, relaxed": -0.71}, "(+1/0)": {"r²SCAN": -0.46, "HSE06": -0.52, "DD-PBE0": -0.92, "HISS": -1.16, "HSE06, relaxed": -0.58}, "(0/−1)": {"r²SCAN": -0.53, "HSE06": -0.78, "DD-PBE0": -1.13, "HISS": -0.98, "HSE06, relaxed": -0.84}}, "those_levels_over_the_valence_edge_eV": {"(+1/−1)": {"r²SCAN": 0.75, "HSE06": 1.65, "DD-PBE0": 2.13, "HISS": 2.16, "HSE06, relaxed": 1.71}, "(+1/0)": {"r²SCAN": 0.78, "HSE06": 1.78, "DD-PBE0": 2.23, "HISS": 2.07, "HSE06, relaxed": 1.84}, "(0/−1)": {"r²SCAN": 0.72, "HSE06": 1.52, "DD-PBE0": 2.03, "HISS": 2.25, "HSE06, relaxed": 1.59}}, "correlation_energy_U,_the_second_electron's_level_less_the_first's_eV": {"r²SCAN": -0.07, "HSE06": -0.26, "DD-PBE0": -0.2, "HISS": 0.18, "HSE06, relaxed": -0.25}, "stablest_of_these_charges_at_the_conduction_edge,_before_any_hop": {"r²SCAN": "−1", "HSE06": "−1", "DD-PBE0": "−1", "HISS": "−1", "HSE06, relaxed": "−1"}, "those_methods_agree_on_it": true, "formation_energy_of_this_site's_bare_vacancy,_before_any_settling_elsewhere,_by_charge_eV": {"+2": {"r²SCAN": 3.14, "HSE06": 3.28, "DD-PBE0": 4.04, "HISS": 4.33, "HSE06, relaxed": 3.37}, "0": {"r²SCAN": 4.01, "HSE06": 3.86, "DD-PBE0": 3.91, "HISS": 4.34, "HSE06, relaxed": 3.85}}, "energy_of_filling_it_from_½N₂,_with_electrons_at_the_conduction_edge_eV": {"from charge 0 to −1": {"r²SCAN": 0.12, "HSE06": 0.08, "DD-PBE0": -0.31, "HISS": -0.54, "HSE06, relaxed": 0.04}, "from charge +2 to −1": {"r²SCAN": 1.0, "HSE06": 0.66, "DD-PBE0": -0.44, "HISS": -0.52, "HSE06, relaxed": 0.53}}, "note_on_the_runs": "A run of rough relaxations has up to four, with the time of all and the steps of the longest.", "run_times": ["rough r²SCAN relaxations of a search, in our DFT code, 32 runs (171 atoms): 58 to 1,535 s each on 4 vCPUs (AMD EPYC, Intel Xeon).", "relaxations with a learned potential, and not DFT, 2 runs (171 atoms): 7 to 8 s each on one shared H100.", "r²SCAN relaxation and single point, in our DFT code, 4 runs (171 atoms): 208 to 1,126 s each on 8 vCPUs (AMD EPYC, Intel Xeon).", "single points in HSE06, DD-PBE0, HISS, with the search for lower states, in our DFT code, 4 runs (171 atoms): 47 to 98 s each on one H100.", "HSE06 relaxation and single point, in our DFT code, 3 runs (171 atoms): 24 to 49 s each on one H100.", "r²SCAN force constants by finite differences, in our DFT code, 3 runs (171 atoms): 281 to 369 s each on 8 vCPUs (AMD EPYC, Intel Xeon).", "the molecule N₂ in each method, with its modes, in our DFT code (2 atoms): 489 s on 8 vCPUs (Intel Xeon).", "the molecule O₂ in each method, in our DFT code (2 atoms): 291 s on 8 vCPUs (AMD EPYC).", "rough r²SCAN relaxations of a search, in our DFT code (171 atoms): 37 s on 8 vCPUs (AMD EPYC).", "HSE06 relaxation and single point, in our DFT code (171 atoms): 21 s on one H200.", "single points in r²SCAN, HSE06, DD-PBE0, HISS, with the search for lower states, in our DFT code (171 atoms): 126 s on one H200.", "single points in HSE06, with the search for lower states, in our DFT code (171 atoms): 46 s on one H200."]}